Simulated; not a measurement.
{"formula": "PdSb", "space_group": "P2_1/m", "property": "electric field gradients and quadrupole couplings", "method": {"name": "r²SCAN", "program": "our DFT code", "known_error": "In our tests on 74 crystals, 83 quadrupole couplings of various elements lay typically 10% from the measured ones, and within 25% four times in five, though small ones can be far off."}, "notes": ["The gradients are for atoms at rest. Vzz is the tensor's principal value of largest size. A coupling is the size of eQVzz/h, for the isotope's tabulated quadrupole moment Q (Stone, IAEA, INDC(NDS)-0833, 2021).", "Spin–orbit coupling is left out, which can move the gradients at and beside Sb. In our tests it moved some heavy elements' by next to nothing, and Bi's in Bi₂Se₃ by over half.", "The gradient at Pd is what is left of large parts that cancel. In our repeats of gradients over 0.3 × 10²¹ V/m² that passed our other checks, our DFT code's and VASP's sizes differed by over a quarter at 3 of 36 sites of Pd and 12 of 55 of Pt."], "caution": "Some of these results are doubtful; see the notes after them.", "values": {"sites": {"Pd": {"Vzz_1e21_V_per_m2": -2.6, "asymmetry": 0.72, "isotope": "105Pd", "quadrupole_coupling_size_MHz": 41.5, "highest_NQR_line_MHz": 11.5}, "Sb": {"Vzz_1e21_V_per_m2": -6.65, "asymmetry": 0.13, "Vzz_axis": "at 55° to its shortest bond (to Pd)", "isotope": "121Sb", "quadrupole_coupling_size_MHz": 87.3, "highest_NQR_line_MHz": 26.1}}}, "structure": {"cell": {"a": 4.037, "b": 3.724, "c": 5.434, "beta": 103.31}, "sites": [["Pd", "2e", 0.168, 0.25, 0.1878], ["Sb", "2e", 0.3152, 0.25, 0.7089]], "relaxed_in": "r²SCAN", "starting_structure": "a calculated one from the Alexandria database"}, "ground_state": {"method": "r²SCAN", "program": "our DFT code", "energy_above_hull_meV_per_atom": 102, "magnetic_order": "none"}, "notes_on_the_results": {"notes": ["By Löwdin's projections, Sb's p orbital along the axis of Vzz holds 1.13 electrons, and the two across it 1.05 each on average. These counts move charge from anions to cations, so they compare only between sites with like neighbours, and to about 0.03 electron. In our tests an imbalance of under 0.2 electron followed the gradient poorly.", "At Pd, a coarser mesh of k-points may change the gradient by up to a quarter, or by 0.04 × 10²¹ V/m² where it is small.", "The remaining notes are on the crystal's structure and ground state.", "The crystal lies 102 meV per atom above another structure of this formula, a measured one (COD 1538673) in space group P6_3/mmc."]}, "run_times": {"this_property": ["Our DFT code, r²SCAN single point with electric field gradients, 2 runs (4 atoms): 19 s (4,950 k-points) and 23 s (12,600 k-points) on 16 vCPUs.", "Our DFT code, r²SCAN single point (4 atoms, 2,592 k-points): 21 s on 16 vCPUs (Intel Xeon).", "Together these used 17 vCPU-minutes."]}}